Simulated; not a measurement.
{"material": "amorphous SiO₂/largely crystalline HfO₂ with an oxide layer of 75% P and 25% Ga", "family": "dipole layers between amorphous silica and largely crystalline hafnia", "design": {"dopant": "P", "codopant": "Ga", "share": 25}, "added_cations_1e14_per_cm2": {"Ga": 1.81, "P": 5.44}, "method": "Learned potentials made this structure. NEP89 quenched the two films, and PET-MAD relaxed them, and then, with every mass set to 25 u, melted the middle of the stack at 5000 K, held it at 3200 K for 4.5 ps, cooled it to 1400 K in 9 ps and then to 100 K, and relaxed it. r²SCAN at 500 eV (PAW, Γ point, dipole correction) then relaxed it for up to 12 steps, towards 0.12 eV/Å. Atoms tagged 0 stayed where the potentials put them, and those tagged 2 moved as one body. The undoped stacks' and crystalline oxides' values were calculated beforehand in the DFT code, with the same PAW files. A threshold shift is the vacuum step of a blank, which is the same stack with a layer of HfO₂, less this stack's. In trials with P alone, no chain of bonds joined the silica to the hafnia in 3 of 16 cells. The shift of such a cell is that of two separate faces with the oxide between them, and not of a bonded gate stack.", "check_against_measurements": "This method missed its check: for six elements, differences between mean shifts were 0.32 V off, where 0.25 was allowed and predicting no change gives 0.44. That supports a large change's direction, and not its size. The other quantities are unchecked. No measured shift was compared for Ga. No measured shift was compared for P.", "limits": "There is no silicon channel, gate metal or fixed charge, and the layer was put at the interface by hand. The potentials have no explicit long-range electrostatics. PET-MAD's energies favour large dipoles more than r²SCAN's do, so it probably exaggerates differences between layers. The slab's free faces can set its gap. The melt's height is fixed by an assumed volume for each oxide, which the added thickness mostly repeats.", "note": "This is one small glass. Its step scatters from glass to glass by 0.6 to 1.2 V, depending on the layer, so only the mean of many is a prediction. A state's shares are as the DFT code divides it among the atoms, and another division would give other shares.", "zero_of_the_shifts": "The blank only adds HfO₂ to HfO₂, which should shift nothing, yet its vacuum step lies 0.26 ± 0.05 V from that of the stack with no layer, for an unknown cause. So the zero of these shifts is unsure by about that much, and those from the blank were mostly more negative than the measured ones.", "threshold_shift_of_all_cells_V": {"mean": -0.287, "standard_error": 0.1, "cells": 124, "mean_from_the_stack_with_no_layer": -0.021}, "r2SCAN": {"vacuum_step_hafnia_less_silica_eV": -1.676, "slab_gap_eV": 4.498, "highest_filled_state_shares": {"O": 0.95, "Si": 0.0, "Hf": 0.04, "P": 0.01, "Ga": 0.0}, "lowest_empty_state_shares": {"O": 0.4, "Si": 0.0, "Hf": 0.6, "P": 0.0, "Ga": 0.0}, "threshold_shift_V": 0.531, "largest_force_left_eV_per_angstrom": 0.119, "dopants": {"Ga": {"effective_coordination_number": 3.81, "oxygen_bond_angstrom": 1.837, "share_of_its_oxygens_on_Si": 0.25, "share_of_its_oxygens_on_Hf": 0.0}, "P": {"effective_coordination_number": 3.92, "oxygen_bond_angstrom": 1.538, "share_of_its_oxygens_on_Si": 0.1, "share_of_its_oxygens_on_Hf": 0.43}}, "Si_O_Si_bridges": 46, "oxygens_on_one_Si": 4, "O_O_bonds": 0}, "structure_from_the_learned_potentials": {"cell_angstrom": [10.5, 10.5, 30.0], "elements": "O O O O O O O O O Si O O Si Si O Si Si Si O O O O O O O Si O O O O O Si O O O O O O O O O O Si Si Si O Si O O O Si O O O Si Si O O Si Si Si O Si O Si Si O O Si O Si Si O Hf O O Hf Hf Hf O O Hf Hf O O O O Hf O O O O Hf Hf Hf Hf Hf O O O O Hf Hf O O O Hf O Hf O O O Hf Hf O O Hf O O Hf O Hf O O O Hf Hf O O O O O O Hf O O O O O O O O O O P O Ga O O O O O P O P P Ga O O O O O O P O O O O O P", "tags": "01101110110101000101001000100111001000011100110111111101000100000100111121112212122111121122111111222112222212221121222222121221111122122212111111111111111111111111111111", "positions_angstrom": [[2.528, 2.356, 7.828], [2.82, 8.129, 11.102], [9.205, 0.316, 10.55], [9.384, 2.866, 5.555], [2.344, 2.575, 12.265], [0.29, 4.314, 11.879], [0.092, 7.951, 20.258], [5.701, 1.542, 8.214], [4.031, 2.18, 10.253], [1.674, 7.857, 9.988], [9.777, 0.232, 5.825], [1.045, 6.46, 10.489], [1.121, 2.605, 8.602], [9.236, 0.524, 12.153], [4.651, 5.591, 5.286], [5.046, 5.304, 8.44], [5.757, 1.38, 6.601], [10.388, 10.493, 9.499], [10.267, 6.33, 7.641], [7.719, 0.938, 12.648], [6.161, 8.542, 7.943], [0.676, 4.146, 8.446], [5.574, 6.383, 12.579], [8.3, 8.687, 6.274], [2.06, 7.514, 8.426], [2.782, 2.344, 6.21], [3.233, 0.171, 11.756], [6.246, 7.569, 5.5], [6.214, 5.723, 7.408], [9.651, 9.576, 12.79], [0.806, 9.233, 9.985], [10.301, 5.703, 11.179], [2.756, 3.814, 5.522], [6.211, 10.37, 6.126], [6.645, 2.076, 10.565], [10.495, 1.789, 7.761], [9.468, 9.701, 8.28], [2.093, 6.323, 6.116], [4.251, 1.66, 5.988], [4.646, 9.332, 9.839], [0.94, 1.389, 9.763], [6.658, 7.854, 10.594], [6.706, 8.83, 6.446], [8.045, 3.649, 6.142], [3.92, 9.294, 11.303], [5.051, 1.892, 12.632], [3.29, 5.213, 6.104], [7.527, 8.15, 13.075], [10.294, 1.702, 12.493], [4.79, 6.667, 9.282], [3.631, 1.738, 11.766], [5.547, 4.04, 9.28], [5.058, 8.915, 12.398], [9.656, 6.898, 12.075], [1.117, 7.121, 7.155], [6.622, 2.038, 12.175], [1.428, 1.684, 5.561], [7.371, 4.934, 5.314], [9.78, 4.975, 8.407], [0.805, 2.974, 12.698], [6.162, 5.963, 5.803], [6.855, 2.518, 6.165], [9.676, 9.382, 6.709], [8.59, 4.231, 7.582], [10.389, 1.69, 6.129], [5.596, 8.089, 9.371], [3.717, 4.89, 7.634], [0.492, 8.458, 6.464], [6.233, 7.795, 12.179], [9.314, 5.273, 9.933], [5.459, 2.446, 9.527], [9.133, 8.054, 13.071], [3.52, 9.09, 24.714], [3.336, 4.208, 19.212], [8.9, 3.101, 19.23], [8.626, 8.345, 18.916], [1.771, 2.689, 24.284], [1.771, 7.938, 24.282], [0.001, 4.313, 19.565], [7.022, 6.649, 24.651], [5.246, 5.138, 19.037], [3.52, 5.274, 23.184], [5.271, 7.937, 24.282], [1.543, 3.1, 19.068], [3.809, 2.494, 17.907], [9.959, 3.588, 16.761], [7.024, 5.508, 20.99], [0.024, 0.024, 23.183], [1.759, 5.565, 19.086], [0.036, 5.6, 21.107], [0.018, 3.84, 24.708], [5.27, 9.404, 22.894], [1.673, 1.664, 20.604], [5.213, 1.537, 20.665], [5.25, 6.773, 20.508], [0.081, 8.486, 18.166], [7.195, 4.357, 19.258], [5.272, 8.185, 18.93], [0.022, 6.65, 24.65], [3.522, 1.4, 24.656], [1.771, 4.153, 22.892], [6.902, 9.407, 19.341], [3.637, 9.476, 19.239], [8.773, 9.408, 22.89], [1.773, 1.427, 22.702], [8.774, 6.679, 22.696], [8.771, 2.687, 24.277], [0.022, 9.091, 24.708], [8.855, 1.636, 20.64], [7.018, 3.838, 24.703], [5.268, 1.425, 22.696], [7.022, 1.398, 24.647], [8.776, 7.018, 20.556], [1.856, 6.971, 20.538], [5.271, 6.676, 22.699], [8.312, 0.608, 18.927], [5.269, 2.688, 24.277], [8.77, 4.156, 22.889], [8.776, 1.428, 22.694], [0.02, 5.273, 23.182], [1.773, 6.675, 22.699], [7.021, 0.022, 23.181], [0.008, 0.404, 20.92], [3.521, 3.841, 24.71], [2.009, 8.338, 18.787], [7.02, 5.273, 23.182], [3.521, 0.023, 23.188], [3.588, 8.025, 20.78], [0.038, 2.906, 21.06], [5.322, 0.249, 19.198], [3.522, 5.48, 20.971], [3.431, 0.218, 21.024], [1.774, 9.402, 22.89], [8.772, 7.94, 24.279], [7.094, 0.254, 21.075], [3.521, 6.648, 24.654], [0.021, 1.399, 24.654], [5.268, 4.154, 22.888], [6.96, 8.003, 20.824], [7.021, 9.089, 24.707], [3.59, 2.795, 20.621], [6.732, 2.784, 20.395], [8.836, 5.609, 19.122], [10.22, 6.872, 16.889], [0.351, 7.473, 15.614], [1.104, 8.663, 16.115], [1.128, 3.177, 15.949], [3.852, 6.484, 15.515], [3.706, 10.482, 17.184], [6.008, 4.451, 14.68], [9.894, 10.214, 17.266], [7.447, 3.878, 17.198], [2.633, 5.605, 15.188], [2.268, 4.629, 16.32], [8.489, 0.264, 17.43], [8.522, 3.156, 16.445], [4.827, 5.689, 14.02], [1.31, 6.43, 14.867], [8.432, 1.59, 16.582], [3.076, 4.938, 13.873], [0.735, 3.332, 14.245], [8.202, 3.228, 14.922], [1.901, 1.641, 16.489], [7.396, 4.316, 14.019], [2.208, 0.683, 18.84], [9.759, 7.727, 14.566], [8.209, 5.514, 13.874], [7.196, 3.486, 12.713], [7.317, 9.884, 17.139], [2.963, 1.247, 17.536]]}, "structure_after_r2SCAN": {"cell_angstrom": [10.5, 10.5, 30.0], "elements": "O O O O O O O O O Si O O Si Si O Si Si Si O O O O O O O Si O O O O O Si O O O O O O O O O O Si Si Si O Si O O O Si O O O Si Si O O Si Si Si O Si O Si Si O O Si O Si Si O Hf O O Hf Hf Hf O O Hf Hf O O O O Hf O O O O Hf Hf Hf Hf Hf O O O O Hf Hf O O O Hf O Hf O O O Hf Hf O O Hf O O Hf O Hf O O O Hf Hf O O O O O O Hf O O O O O O O O O O P O Ga O O O O O P O P P Ga O O O O O O P O O O O O P", "tags": "01101110110101000101001000100111001000011100110111111101000100000100111121112212122111121122111111222112222212221121222222121221111122122212111111111111111111111111111111", "positions_angstrom": [[2.528, 2.356, 7.828], [2.814, 8.108, 11.089], [9.178, 0.31, 10.544], [9.384, 2.866, 5.555], [2.277, 2.543, 12.258], [0.264, 4.308, 11.872], [-0.053, 7.864, 20.284], [5.701, 1.542, 8.214], [3.988, 2.187, 10.245], [1.656, 7.854, 9.984], [9.777, 0.232, 5.825], [1.01, 6.468, 10.492], [1.121, 2.605, 8.602], [9.175, 0.515, 12.148], [4.651, 5.591, 5.286], [5.046, 5.304, 8.44], [5.757, 1.38, 6.601], [10.376, 10.495, 9.506], [10.267, 6.33, 7.641], [7.652, 0.906, 12.638], [6.161, 8.542, 7.943], [0.676, 4.146, 8.446], [5.508, 6.394, 12.649], [8.3, 8.687, 6.274], [2.06, 7.514, 8.426], [2.782, 2.344, 6.21], [3.192, 0.154, 11.716], [6.246, 7.569, 5.5], [6.214, 5.723, 7.408], [9.597, 9.57, 12.788], [0.8, 9.238, 9.988], [10.272, 5.699, 11.178], [2.756, 3.814, 5.522], [6.211, 10.37, 6.126], [6.592, 2.056, 10.571], [10.495, 1.789, 7.761], [9.468, 9.701, 8.28], [2.093, 6.323, 6.116], [4.251, 1.66, 5.988], [4.648, 9.326, 9.839], [0.923, 1.396, 9.768], [6.635, 7.83, 10.621], [6.706, 8.83, 6.446], [8.045, 3.649, 6.142], [3.903, 9.282, 11.291], [4.982, 1.868, 12.627], [3.29, 5.213, 6.104], [7.49, 8.114, 13.106], [10.215, 1.705, 12.5], [4.791, 6.664, 9.282], [3.572, 1.722, 11.748], [5.531, 4.034, 9.279], [5.034, 8.922, 12.398], [9.617, 6.881, 12.085], [1.117, 7.121, 7.155], [6.552, 2.007, 12.176], [1.428, 1.684, 5.561], [7.371, 4.934, 5.314], [9.78, 4.975, 8.407], [0.745, 2.962, 12.697], [6.162, 5.963, 5.803], [6.855, 2.518, 6.165], [9.676, 9.382, 6.709], [8.59, 4.231, 7.582], [10.389, 1.69, 6.129], [5.598, 8.084, 9.375], [3.717, 4.89, 7.634], [0.492, 8.458, 6.464], [6.192, 7.782, 12.204], [9.295, 5.267, 9.928], [5.424, 2.441, 9.523], [9.096, 8.042, 13.074], [3.374, 8.996, 24.718], [3.194, 4.121, 19.214], [8.749, 3.02, 19.264], [8.501, 8.272, 18.944], [1.625, 2.595, 24.288], [1.625, 7.844, 24.285], [-0.142, 4.219, 19.575], [6.876, 6.555, 24.654], [5.101, 5.048, 19.035], [3.374, 5.18, 23.187], [5.125, 7.843, 24.286], [1.402, 3.015, 19.073], [3.686, 2.399, 17.926], [9.835, 3.441, 16.775], [6.888, 5.41, 20.99], [-0.122, -0.07, 23.187], [1.619, 5.485, 19.101], [-0.117, 5.51, 21.114], [-0.128, 3.745, 24.711], [5.124, 9.31, 22.898], [1.536, 1.576, 20.599], [5.067, 1.447, 20.67], [5.108, 6.678, 20.506], [-0.058, 8.419, 18.196], [7.048, 4.266, 19.252], [5.135, 8.086, 18.928], [-0.124, 6.556, 24.654], [3.376, 1.305, 24.66], [1.625, 4.059, 22.896], [6.756, 9.31, 19.344], [3.5, 9.386, 19.233], [8.627, 9.314, 22.894], [1.627, 1.333, 22.706], [8.628, 6.585, 22.7], [8.625, 2.593, 24.281], [-0.124, 8.997, 24.712], [8.713, 1.539, 20.646], [6.872, 3.744, 24.707], [5.122, 1.331, 22.7], [6.876, 1.304, 24.651], [8.633, 6.92, 20.565], [1.719, 6.886, 20.551], [5.125, 6.582, 22.702], [8.124, 0.547, 18.918], [5.123, 2.594, 24.281], [8.624, 4.062, 22.893], [8.63, 1.334, 22.698], [-0.126, 5.179, 23.186], [1.627, 6.581, 22.702], [6.875, -0.072, 23.185], [-0.142, 0.308, 20.907], [3.375, 3.746, 24.713], [1.86, 8.259, 18.828], [6.874, 5.179, 23.186], [3.375, -0.072, 23.191], [3.46, 7.933, 20.782], [-0.096, 2.811, 21.064], [5.182, 0.154, 19.208], [3.38, 5.388, 20.981], [3.284, 0.126, 21.024], [1.628, 9.308, 22.894], [8.626, 7.846, 24.282], [6.951, 0.163, 21.079], [3.375, 6.554, 24.658], [-0.125, 1.304, 24.657], [5.122, 4.06, 22.891], [6.812, 7.909, 20.828], [6.875, 8.995, 24.711], [3.441, 2.705, 20.626], [6.564, 2.705, 20.39], [8.689, 5.527, 19.116], [10.113, 6.818, 16.886], [0.284, 7.435, 15.638], [1.016, 8.622, 16.171], [1.023, 3.109, 15.948], [3.781, 6.408, 15.611], [3.58, 10.393, 17.183], [5.97, 4.444, 14.704], [9.758, 10.153, 17.311], [7.324, 3.757, 17.199], [2.566, 5.548, 15.239], [2.157, 4.565, 16.354], [8.339, 0.173, 17.436], [8.396, 3.041, 16.437], [4.767, 5.673, 14.081], [1.26, 6.402, 14.91], [8.267, 1.475, 16.556], [3.022, 4.903, 13.922], [0.674, 3.33, 14.244], [8.1, 3.139, 14.915], [1.795, 1.567, 16.474], [7.341, 4.271, 14.022], [2.07, 0.597, 18.83], [9.727, 7.719, 14.567], [8.21, 5.428, 13.877], [7.108, 3.46, 12.714], [7.194, 9.765, 17.135], [2.839, 1.16, 17.532]]}, "run_times": ["melt and quench of 2 cells with the learned potential PET-MAD, 64 runs (170 atoms): 2,056 to 5,456 s each on 4 vCPUs (AMD EPYC, Intel Xeon).", "r²SCAN relaxation, 127 runs (170 atoms): 117 to 1,226 s each on 16 vCPUs (AMD EPYC, Intel Xeon).", "HSE06 single point, 4 runs (170 atoms): 515 to 1,251 s each on 16 vCPUs (AMD EPYC, Intel Xeon)."]}